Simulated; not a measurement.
{"formula": "MgTiO3", "space_group": "R-3", "property": "the optical frequencies, with the atoms that move in each", "method": {"name": "lattice dynamics at Γ, starting from the crystal as relaxed in r²SCAN+D4", "program": "our DFT code", "run_in": "r²SCAN+D4", "as_run": ["Our DFT code calculated the vibrations at Γ from displacements in r²SCAN+D4, for the relaxed crystal."], "in_general": "The harmonic frequencies at the zone centre of the primitive cell are calculated in the ground state's own method and magnetic order, for a metal or an insulator. They leave out the longitudinal shift, anharmonicity and the rest of the zone, so they can't show that a crystal is stable. Against 15 or more crystals' measurements, r²SCAN's and HSE06's highest frequency was typically 2 or 3% off, more if soft. Our DFT code gives the force constants, or VASP the forces on displaced atoms, from which our own scripts take them. The scripts impose the crystal's symmetry and the acoustic sum rule, and find the modes."}, "notes": ["Our DFT code calculated the vibrations at Γ from displacements in r²SCAN+D4, for the relaxed crystal."], "values": {"lowest_optical_vibration_at_Γ_in_cm⁻¹": 229, "highest_vibration_at_Γ_without_the_longitudinal_shift_in_cm⁻¹": 722}, "structure": {"cell": {"a": 5.043, "c": 13.835}, "sites": [["Mg", "6c", 0, 0, 0.1453], ["Ti", "6c", 0, 0, 0.3561], ["O", "18f", 0.0179, 0.3715, 0.9199]], "relaxed_in": "r²SCAN+D4", "starting_structure": "a measured one from the Crystallography Open Database"}, "notes_on_the_results": {"notes": ["Optical vibrations at Γ in cm⁻¹, each with the element that has the largest share of its kinetic energy: 229 (77% Ti), 272 (×2, 43% O), 289 (×2, 86% O), 310 (74% Mg), 312 (58% O), 328 (×2, 49% Ti), 331 (×2, 54% Mg), 356 (×2, 59% Mg), 402 (96% O), 414 (47% O), 451 (×2, 93% O), 491 (×2, 64% O), 499 (98% O), 510 (62% O), 558 (×2, 86% O), 654 (×2, 84% O), 718 (93% O), 722 (98% O). In a polar crystal these are the transverse frequencies.", "Each element's frequency in cm⁻¹, if one of its atoms moved in every primitive cell, all in step, with the other atoms held, as a root mean square over sites and directions: Mg 327, Ti 358 and O 476. The root mean square of all the frequencies at Γ, with the three acoustic ones as zero, is 428 cm⁻¹."]}, "run_times": {"this_calculation": ["Our DFT code, r²SCAN+D4 finite-difference Γ-point phonons with their ground state (10 atoms, 98 k-points): 2.1 min on 16 vCPUs (Intel Xeon)."]}}